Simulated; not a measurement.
{"formula": "BiAl(PO4)2", "space_group": "C2/m", "property": "relaxed structure and formation energy", "method": {"name": "r²SCAN", "program": "dft", "known_error": "On oxides and halides in our tests, it missed measured formation enthalpies by 0.07 eV per atom and volumes by 1% on average. Its competing phases and elements may have used any of our builds. Put on one zero, their energies agreed within 0.13 meV per atom in nine of ten, but about one magnetic run in fifty ended in another state."}, "notes": ["A learned potential took the relaxation's first steps, and DFT finished it. No distortion of lower symmetry was looked for, except any that an order of spins or orbitals brings, so the crystal may be unstable against one.", "The values with spin–orbit coupling rest on a further run, with no atom moved. All the others leave it out. In our tests on four compounds of Pb, formation energies lay 0.12 eV per atom below measured enthalpies on average without the coupling, and 0.03 below with it.", "The hull is built from a list of measured and predicted phases of these elements, in the same method. Most of those were relaxed by a learned potential and then loosely by DFT, which in a few left the potential's cell as it was.", "Without spin–orbit coupling, which lowers free atoms of Tl, Pb, Bi and Po, the cohesive energy is too high.", "A label such as O1 counts that element's sites, in the structure's order.", "Through its 6 O, Bi shares edges with 2 Al, and corners with 6 P. Through its 6 O, Al shares edges with 2 Bi, and corners with 6 P. Through its 4 O, P shares corners with 3 Bi and 3 Al.", "Our list of phases has no other structure of this formula, so none was compared.", "With spin–orbit coupling a gap in r²SCAN is usually too narrow, so it needn't be nearer the real one than the gap without."], "structure": {"cell": {"a": 7.886, "b": 5.163, "c": 6.901, "beta": 92.34}, "sites": [["Bi", "2a", 0, 0, 0], ["Al", "2c", 0, 0, 0.5], ["P", "4i", 0.3592, 0, 0.7198], ["O", "4i", 0.2253, 0, 0.5594], ["O", "4i", 0.2951, 0, 0.9269], ["O", "8j", 0.0282, 0.2534, 0.2973]], "relaxed_in": "r²SCAN", "before_relaxation": {"source": "a calculated one from the Alexandria database", "space_group": "C2/m", "cell": {"a": 8.011, "b": 5.204, "c": 6.967, "beta": 91.93}, "sites": [["Bi", "2a", 0, 0, 0], ["Al", "2c", 0, 0, 0.5], ["P", "4i", 0.3555, 0, 0.7215], ["O", "4i", 0.2224, 0, 0.563], ["O", "4i", 0.2923, 0, 0.9288], ["O", "8j", 0.0323, 0.2534, 0.2967]]}}, "values": {"formation_energy_eV_per_atom": -2.45, "energy_above_hull_meV_per_atom": 24, "cohesive_energy_eV_per_atom": 5.4, "band_gap_eV": 4.22, "gap_is_direct": false, "least_direct_gap_eV": 4.36, "density_g_per_cm3": 5.04, "volume_Å3_per_atom": 11.7, "magnetic_order": "none", "formation_energy_with_spin_orbit_eV_per_atom": -2.402, "band_gap_with_spin_orbit_eV": 3.43, "least_direct_gap_with_spin_orbit_eV": 3.43, "dimensions_of_bonding": 3, "is_polar": false, "nearest_neighbours_Å": {"P–O": 1.5, "Al–O": 1.81, "Bi–O": 2.4}, "neighbours": {"Bi": "6 O (2 at 2.40 and 4 at 2.44 Å)", "Al": "6 O (2 at 1.81 and 4 at 1.93 Å) [AlO₆ octahedron, angles 85 to 95°]", "P": "4 O (1 at 1.50, 1 at 1.54 and 2 at 1.56 Å)", "O1": "1 P at 1.50 Å and 1 Al at 1.81 Å (P–O–Al 146°)", "O2": "1 P at 1.54 Å and 1 Bi at 2.40 Å (P–O–Bi 124°)", "O3": "1 P at 1.56 Å, 1 Al at 1.93 Å (P–O–Al 134°) and 1 Bi at 2.44 Å"}, "shortest_distances_of_other_pairs_Å": {"Bi–Al": 3.45}, "lowest_mixture_of_other_formulas": [{"formula": "AlPO4", "space_group": "P3_221", "share_of_atoms": 0.5, "formation_energy_eV_per_atom": -2.86, "structure_is_from": "the Materials Project"}, {"formula": "BiPO4", "space_group": "P2_1/c", "share_of_atoms": 0.5, "formation_energy_eV_per_atom": -2.089, "structure_is_from": "the Materials Project"}], "energy_above_that_mixture_meV_per_atom": 24}, "notes_on_the_results": {"notes": ["The formation energy is relative to rhombohedral Bi, fcc Al, black P (measured enthalpies usually start from red P or else from white P, which lies higher) and O₂ molecules.", "No moments survive from a start with parallel spins.", "The band gap is indirect, from a point near k = (0.05, 0, 0.26) to the zone-boundary point k = (0.5, 0.5, 0). The least direct gap lies at Γ. Here k is in the reciprocal axes of the conventional cell.", "Without spin–orbit coupling, a wide gap in r²SCAN of an oxide of Bi is typically within about 10% of the measured edge of absorption."]}, "run_times": {"relaxation_and_ground_state": ["The learned potential PET-MAD, first guess at the structure, which DFT may not use (12 atoms): 15 s on 4 vCPUs (AMD EPYC).", "r²SCAN single point, 3 runs (12 atoms): from 7 s (48 k-points) to 15 s (288 k-points) on 4 vCPUs (AMD EPYC), summing to 30 s.", "r²SCAN relaxation (12 atoms, 60 k-points, 6 steps): 10 s on 4 vCPUs (AMD EPYC).", "r²SCAN single point with band energies (12 atoms, 75 k-points, bands at 125 k-points): 9 s on 16 vCPUs (AMD EPYC).", "r²SCAN single point with band energies (12 atoms, 75 k-points, bands at 23 k-points): 8 s on 4 vCPUs (AMD EPYC).", "r²SCAN+SOC single point with band energies, 2 runs (12 atoms, 48 k-points): 8 s (bands at 11 k-points) and 10 s (with a search for the band edges over many further k-points) on 16 vCPUs (AMD EPYC).", "Together these used 11 vCPU-minutes."]}}